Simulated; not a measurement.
{"formula": "BaCuSbSe3", "space_group": "P2_1/m", "property": "relaxed structure and formation energy", "method": {"name": "r²SCAN+rVV10", "program": "dft"}, "notes": ["A learned potential took the relaxation's first steps, and DFT finished it. No distortion of lower symmetry was looked for, except any that an order of spins or orbitals brings, so the crystal may be unstable against one.", "The values with spin–orbit coupling rest on a further run, with no atom moved. All the others leave it out.", "The hull is built from a list of measured and predicted phases of these elements, in the same method. Most of those were relaxed by a learned potential and then loosely by DFT, which in a few left the potential's cell as it was.", "In our tests the cohesive energies of 22 transition metals missed by 0.4 eV per atom on average, and a compound carries its elements' errors in proportion.", "A label such as Se1 counts that element's sites, in the structure's order.", "The formation energy is relative to bcc Ba, fcc Cu, rhombohedral Sb and trigonal Se.", "r²SCAN+rVV10 puts Cu's and Ag's filled d levels too high, so such a compound's gap is typically 0.6 to 1.1 eV too narrow, and can close."], "structure": {"cell": {"a": 8.827, "b": 4.147, "c": 9.121, "beta": 105.07}, "sites": [["Ba", "2e", 0.1887, 0.25, 0.2479], ["Cu", "2e", 0.0717, 0.25, 0.5805], ["Sb", "2e", 0.6688, 0.25, 0.1545], ["Se", "2e", 0.1117, 0.25, 0.8658], ["Se", "2e", 0.5512, 0.25, 0.8268], ["Se", "2e", 0.7861, 0.25, 0.4733]], "relaxed_in": "r²SCAN+rVV10", "before_relaxation": {"source": "a calculated one from the Alexandria database", "space_group": "P2_1/m", "cell": {"a": 8.951, "b": 4.201, "c": 9.245, "beta": 104.66}, "sites": [["Ba", "2e", 0.1848, 0.25, 0.2475], ["Cu", "2e", 0.0725, 0.25, 0.5808], ["Sb", "2e", 0.6673, 0.25, 0.1543], ["Se", "2e", 0.1151, 0.25, 0.8657], ["Se", "2e", 0.5544, 0.25, 0.8324], ["Se", "2e", 0.7874, 0.25, 0.4745]]}}, "values": {"formation_energy_eV_per_atom": -0.952, "energy_above_hull_meV_per_atom": 47, "cohesive_energy_eV_per_atom": 3.83, "band_gap_eV": 0.72, "gap_is_direct": false, "least_direct_gap_eV": 0.77, "density_g_per_cm3": 5.76, "volume_Å3_per_atom": 26.87, "magnetic_order": "none", "formation_energy_with_spin_orbit_eV_per_atom": -0.947, "band_gap_with_spin_orbit_eV": 0.65, "least_direct_gap_with_spin_orbit_eV": 0.7, "dimensions_of_bonding": 3, "is_polar": false, "nearest_neighbours_Å": {"Cu–Se": 2.45, "Sb–Se": 2.82, "Ba–Se": 3.24}, "neighbours": {"Ba": "7 Se at 3.24 to 3.37 Å", "Cu": "4 Se (1 at 2.45, 1 at 2.53 and 2 at 2.54 Å) and 2 Cu at 2.66 Å [CuSe₄ tetrahedron, angles 105 to 116°]", "Sb": "6 Se (1 at 2.82, 4 at 2.88 and 1 at 2.90 Å) [SbSe₆ octahedron]", "Se1": "1 Cu at 2.53 Å, 2 Sb at 2.88 Å and 3 Ba (2 at 3.31 and 1 at 3.37 Å)", "Se2": "3 Sb (2 at 2.88 and 1 at 2.90 Å) and 2 Ba at 3.29 Å", "Se3": "3 Cu (1 at 2.45 and 2 at 2.54 Å), 1 Sb at 2.82 Å and 2 Ba at 3.24 Å"}, "shortest_distances_of_other_pairs_Å": {"Ba–Cu": 3.45, "Cu–Sb": 3.54}, "lowest_mixture_of_other_formulas": [{"formula": "BaSb2Se4", "space_group": "P2_1/c", "share_of_atoms": 0.583, "formation_energy_eV_per_atom": -0.944, "structure_is_from": "the Materials Project"}, {"formula": "BaCu2Se2", "space_group": "Pnma", "share_of_atoms": 0.417, "formation_energy_eV_per_atom": -1.062, "structure_is_from": "the Materials Project"}], "energy_above_that_mixture_meV_per_atom": 41}, "notes_on_the_results": {"notes": ["Through its 7 Se, Ba shares faces with 2 Ba, edges with 2 Ba, 3 Cu and 4 Sb, and corners with 3 Cu and 6 Sb. Through its 4 Se, Cu shares edges with 3 Ba, 2 Cu and 2 Sb, and corners with 3 Ba, 2 Cu (Cu–Se–Cu 110°) and 1 Sb. Through its 6 Se, Sb shares edges with 4 Ba, 2 Cu and 4 Sb, and corners with 6 Ba and 1 Cu.", "The crystal lies 47 meV per atom above another structure of this formula, one built by analogy with a form of BaCuSbS₃, in space group Pbam. That structure has a formation energy of −0.999 eV per atom and 28.0 Å³ per atom, and is listed with 48 atoms in its primitive cell. On its own mesh of k-points, that structure's gap is 0.9 eV in r²SCAN+rVV10 (a full calculation, which looks between those k-points, may find it up to 1 eV narrower, or closed).", "No moments survive from a start with parallel spins.", "The band gap is indirect, from the zone-boundary point k = (0, 0, 0.5) to the zone-boundary point k = (0.5, 0, 0). The least direct gap lies at the zone-boundary point k = (0.5, 0, 0). Here k is in the reciprocal axes of the conventional cell."], "on_the_method": {"known_error": "On compounds with a large volume per atom in our tests, it missed measured formation enthalpies by 0.06 eV per atom and volumes by 1.7% on average. Its competing phases and elements may have used any of our builds. Put on one zero, their energies agreed within 0.13 meV per atom in nine of ten, but about one magnetic run in fifty ended in another state."}}, "run_times": {"relaxation_and_ground_state": ["The learned potential PET-MAD, first guess at the structure, which DFT may not use (12 atoms): 17 s on 4 vCPUs (Intel Xeon).", "r²SCAN+rVV10 single point, 2 runs (12 atoms): 13 s (36 k-points) and 20 s (30 k-points, spin-polarised) on 4 vCPUs (AMD EPYC).", "r²SCAN+rVV10 single point, 2 runs (12 atoms): 9 s (120 k-points) and 10 s (144 k-points) on 16 vCPUs (AMD EPYC).", "r²SCAN+rVV10 relaxation (12 atoms, 60 k-points, 8 steps): 17 s on 16 vCPUs (Intel Xeon).", "r²SCAN+rVV10 single point with band energies, 3 runs (12 atoms, 72 k-points): from 12 s (bands at 22 k-points) to 34 s (bands at 142 k-points) on 16 vCPUs (AMD EPYC), summing to 63 s.", "r²SCAN+rVV10+SOC single point with band energies (12 atoms, 36 k-points, bands at 14 k-points): 18 s on 16 vCPUs (AMD EPYC).", "Together these used 35 vCPU-minutes."]}}